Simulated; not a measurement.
{"formula": "Hf3Ag4", "space_group": "I4/mmm", "property": "altermagnetism and spin splitting", "method": {"name": "r²SCAN", "program": "dft", "known_error": "Its classing of a given order agreed with a second analysis for all 137 antiferromagnets in our tests, so it is as sure as the calculated order and structure."}, "notes": ["The values leave out spin–orbit coupling.", "The remaining notes are on the crystal's structure and ground state.", "r²SCAN can give a metal moments that are too large, or that the real one lacks, and can choose the wrong order."], "caution": "The crystal's structure or ground state is in some doubt; see the notes after the results.", "values": {"is_altermagnet": false, "largest_spin_moment_within_a_sphere_μB": 0.2}, "structure": {"cell": {"a": 3.462, "c": 22.101}, "sites": [["Hf", "2a", 0, 0, 0], ["Hf", "4e", 0, 0, 0.2916], ["Ag", "4e", 0, 0, 0.1363], ["Ag", "4e", 0, 0, 0.4299]], "relaxed_in": "r²SCAN", "starting_structure": "a calculated one, made by putting other elements into a structure from the Materials Project or the Crystallography Open Database and relaxing it with the learned potential PET-OMat"}, "ground_state": {"method": "r²SCAN", "program": "dft", "energy_above_hull_meV_per_atom": 27, "magnetic_order": "antiferromagnetic", "kind_of_order_is_decided_in_this_method": false}, "notes_on_the_results": {"notes": ["In the calculated order, spins are parallel out to 10.95 Å, and opposed in all of the Hf1–Hf1 pairs at 11.32 Å and in all at 12.33 Å. An element's sites are numbered as they come in the structure. The real crystal's pattern can be another.", "It isn't an altermagnet, since a translation takes one spin's atoms to the other's, which makes the two spins' bands the same at every k-point. None of the orders that were searched is one.", "The remaining notes are on the crystal's structure and ground state.", "The magnetic order is undecided, since the lowest states are too close to rank with confidence."]}}